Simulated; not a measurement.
{"formula": "Na2TlMnCl6", "space_group": "R3", "property": "orbital make-up of the electronic states", "method": {"name": "r²SCAN+U+rVV10 (U = 1.7 eV on Mn), with Löwdin's projections of the states", "program": "our DFT code", "known_error": "In our tests on eleven compounds of Cr to Ni, VASP's U, which acts on other orbitals than our DFT code's, gave the d states 1 to 9 points more of the valence edge, in one made the lowest empty state another band's, and moved the d states' centre up by up to 0.4 eV and the anion's p down by up to 0.6 in the five where those were compared, while another choice of orbitals often changes a share by 10 to 60% of itself."}, "notes": ["Our DFT code projects the states on free atoms' orbitals, made orthogonal by Löwdin's method, and our own script averages over energy, so counts and shares are approximate.", "A shell's centre is the mean energy of the middle 80% of its filled states, over all its element's atoms, and its marks are the means around their 10% and 90% points. Its count includes its share of the bonds, so a formally empty shell has one too.", "Energies are from the valence-band top, and states are counted down to −12 eV, or −17 for Tl 6s, Tl 6p and Cl 3p. A shell may have gaps between its marks, so its centre is a mean and needn't be a level. Weight in a distant band can pull a mark far out, and the centre too.", "The U lowers the filled states of the shell that it acts on and raises the empty ones, so these figures depend on its size.", "The shares of the highest filled and the lowest empty state are means over any states that are degenerate with them. Those within 0.3 eV can differ, since a flatter band nearby can outweigh that state.", "The rest of the states lies in shells that aren't named, such as most elements' outer s, or in no orbital, as between the atoms. Most metals' empty p shells aren't projected on, so their neighbours' counts and shares take in part of that weight.", "These states are calculated without spin–orbit coupling, which would split Tl 6p.", "The remaining notes are on the crystal's structure and ground state.", "In our tests on five chlorides and bromides, the gap in r²SCAN with a U was up to 1.5 eV too narrow.", "r²SCAN+U+rVV10 can choose the wrong magnetic order, or give one to a crystal that really has none."], "caution": "The crystal's structure or ground state is in some doubt; see the notes after the results.", "values": {"filled_shells": {"Tl 6s": {"electrons_per_atom": 1.5, "centre_eV": -4.37, "lower_mark_eV": -8.4, "upper_mark_eV": -0.2}, "Tl 6p": {"electrons_per_atom": 1.1, "centre_eV": null, "lower_mark_eV": null, "upper_mark_eV": -2.1}, "Mn 3d": {"electrons_per_atom": 5.2, "centre_eV": -3.32, "lower_mark_eV": -4.4, "upper_mark_eV": -1.2}, "Cl 3p": {"electrons_per_atom": 5.6, "centre_eV": -2.66, "lower_mark_eV": -4.3, "upper_mark_eV": -1.5}}, "shares_within_0.3_eV_of_the_valence_band_top_percent": {"Cl 3p": 59, "Tl 6s": 30, "Mn 3d": 8, "the rest": 3}, "shares_within_0.3_eV_of_the_conduction_band_bottom_percent": {"Cl 3p": 49, "Tl 6s": 41, "Mn 3d": 3, "the rest": 6}, "shares_of_the_highest_filled_state_percent": {"Cl 3p": 58, "Tl 6s": 29, "Mn 3d": 11, "Tl 6p": 1, "the rest": 2}, "shares_of_the_lowest_empty_state_percent": {"Cl 3p": 47, "Tl 6s": 40, "the rest": 12}}, "structure": {"cell": {"a": 6.809, "c": 37.653}, "sites": [["Na", "3a", 0, 0, 0], ["Na", "3a", 0, 0, 0.2431], ["Na", "3a", 0, 0, 0.493], ["Na", "3a", 0, 0, 0.7414], ["Tl", "3a", 0, 0, 0.1472], ["Tl", "3a", 0, 0, 0.645], ["Mn", "3a", 0, 0, 0.3975], ["Mn", "3a", 0, 0, 0.897], ["Cl", "9b", 0.0034, 0.292, 0.4359], ["Cl", "9b", 0.016, 0.6722, 0.5369], ["Cl", "9b", 0.041, 0.358, 0.6135], ["Cl", "9b", 0.0474, 0.7098, 0.3567]], "relaxed_in": "r²SCAN+U+rVV10 (U = 1.7 eV on Mn)", "starting_structure": "a calculated one from the Alexandria database"}, "ground_state": {"method": "r²SCAN+U+rVV10", "program": "our DFT code", "energy_above_hull_meV_per_atom": 60, "magnetic_order": "antiferromagnetic"}, "notes_on_the_results": {"notes": ["Part of Tl 6p lies far down, among the s bands, which pull its lower mark down to −15.4 eV, and can pull its centre too, which comes out at −7.07 eV, so neither is given as a value.", "The remaining notes are on the crystal's structure and ground state.", "The crystal's relaxation began in space group P1 with 10 atoms in the primitive cell, and ended within 0.03 Å of the higher symmetry of space group R3.", "Against the structure on which the magnetic orders were first compared, the lowest one's relaxation strains the crystal by up to 2.3% and shifts atoms by up to 0.33 Å."]}, "run_times": {"this_property": ["Our DFT code, r²SCAN+U+rVV10 single point with density of states (40 atoms, 75 k-points, 300-point k-mesh for the density of states, spin-polarised): 21 min on 16 vCPUs (Intel Xeon)."]}}